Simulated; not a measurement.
{"material": "amorphous SiO₂/largely crystalline HfO₂ with an oxide layer of 50% In and 50% Li", "family": "dipole layers between amorphous silica and largely crystalline hafnia", "design": {"dopant": "Li", "codopant": "In", "share": 50}, "added_cations_1e14_per_cm2": {"In": 3.63, "Li": 3.63}, "method": "Learned potentials made this structure. NEP89 quenched the two films, and PET-MAD relaxed them, and then, with every mass set to 25 u, melted the middle of the stack at 5000 K, held it at 3200 K for 4.5 ps, cooled it to 1400 K in 9 ps and then to 100 K, and relaxed it. r²SCAN at 500 eV (PAW, Γ point, dipole correction) then relaxed it for up to 12 steps, towards 0.12 eV/Å. Atoms tagged 0 stayed where the potentials put them, and those tagged 2 moved as one body. The undoped stacks' and crystalline oxides' values were calculated beforehand in the DFT code, with the same PAW files. A threshold shift is the vacuum step of a blank, which is the same stack with a layer of HfO₂, less this stack's.", "check_against_measurements": "This method missed its check: for six elements, differences between mean shifts were 0.32 V off, where 0.25 was allowed and predicting no change gives 0.44. That supports a large change's direction, and not its size. The other quantities are unchecked. No measured shift was compared for In. No measured shift was compared for Li.", "limits": "There is no silicon channel, gate metal or fixed charge, and the layer was put at the interface by hand. The potentials have no explicit long-range electrostatics. PET-MAD's energies favour large dipoles more than r²SCAN's do, so it probably exaggerates differences between layers. The slab's free faces can set its gap. The melt's height is fixed by an assumed volume for each oxide, which the added thickness mostly repeats.", "note": "This is one small glass. Its step scatters from glass to glass by 0.6 to 1.2 V, depending on the layer, so only the mean of many is a prediction. A state's shares are as the DFT code divides it among the atoms, and another division would give other shares.", "zero_of_the_shifts": "The blank only adds HfO₂ to HfO₂, which should shift nothing, yet its vacuum step lies 0.26 ± 0.05 V from that of the stack with no layer, for an unknown cause. So the zero of these shifts is unsure by about that much, and those from the blank were mostly more negative than the measured ones.", "threshold_shift_of_all_cells_V": {"mean": -0.662, "standard_error": 0.074, "cells": 127, "mean_from_the_stack_with_no_layer": -0.394}, "r2SCAN": {"vacuum_step_hafnia_less_silica_eV": 0.45, "slab_gap_eV": 3.025, "highest_filled_state_shares": {"O": 0.95, "Si": 0.0, "Hf": 0.05, "Li": 0.0, "In": 0.0}, "lowest_empty_state_shares": {"O": 0.57, "Si": 0.06, "Hf": 0.04, "Li": 0.04, "In": 0.29}, "threshold_shift_V": -1.198, "largest_force_left_eV_per_angstrom": 0.082, "dopants": {"In": {"effective_coordination_number": 4.45, "oxygen_bond_angstrom": 2.1, "share_of_its_oxygens_on_Si": 0.56, "share_of_its_oxygens_on_Hf": 0.61}, "Li": {"effective_coordination_number": 2.72, "oxygen_bond_angstrom": 1.962, "share_of_its_oxygens_on_Si": 0.33, "share_of_its_oxygens_on_Hf": 0.67}}, "Si_O_Si_bridges": 42, "oxygens_on_one_Si": 12, "O_O_bonds": 0}, "structure_from_the_learned_potentials": {"cell_angstrom": [10.5, 10.5, 28.0], "elements": "O Si Si O Si Si O O O O O O O O Si Si O Si O O Si O Si O O O O O O O O O Si Si Si Si O Si O O O O O O O O O Si Si Si O O Si O Si Si Si O O Si O Si O O O O O O O O Si O O O O Hf O Hf Hf O O Hf O O Hf O O O O O O O O O Hf O O O O Hf Hf O Hf Hf Hf O O Hf O Hf O O Hf Hf Hf O Hf O Hf Hf O Hf O O O O O O O O O O O O Hf O O Hf O O Hf Hf O O O O Li In In In In O O Li Li O Li O O O", "tags": "0011110101001001111010101000011110000011100111111000010001011110000010012121122121112112222211121212122112222122222112121111111221211112222112121111111111111111", "positions_angstrom": [[3.792, 8.636, 7.665], [7.759, 6.128, 5.932], [9.73, 1.212, 9.53], [6.263, 0.524, 10.297], [0.063, 8.722, 8.96], [2.185, 9.322, 11.057], [2.529, 9.743, 5.736], [4.414, 5.024, 9.88], [0.84, 8.974, 7.54], [9.652, 7.396, 8.894], [9.82, 1.981, 8.068], [0.315, 0.647, 6.048], [1.135, 8.502, 10.151], [5.934, 2.507, 5.642], [5.158, 8.145, 8.407], [8.282, 2.09, 13.897], [9.295, 4.648, 12.352], [3.202, 1.079, 9.104], [8.348, 1.192, 15.277], [5.305, 6.587, 8.024], [2.074, 0.557, 13.452], [7.894, 6.068, 7.543], [5.482, 4.087, 10.733], [7.062, 10.428, 5.596], [6.143, 3.013, 9.74], [6.581, 5.103, 5.484], [7.075, 1.338, 7.794], [5.059, 8.904, 5.359], [7.426, 7.683, 5.523], [5.152, 8.352, 9.979], [3.194, 8.207, 11.684], [5.948, 6.618, 16.941], [8.25, 5.393, 11.331], [0.003, 4.905, 6.071], [1.467, 10.311, 6.821], [2.9, 5.617, 5.865], [6.392, 8.9, 7.664], [5.436, 4.038, 5.95], [4.48, 3.421, 11.849], [5.584, 7.132, 12.323], [8.494, 1.517, 10.525], [0.161, 3.307, 5.918], [8.515, 2.015, 5.745], [6.741, 4.796, 11.429], [1.468, 10.098, 12.252], [0.453, 1.976, 10.241], [2.933, 2.479, 9.936], [7.461, 0.578, 11.425], [6.082, 1.554, 9.059], [7.073, 1.446, 6.176], [10.377, 5.223, 7.67], [4.625, 1.343, 8.374], [3.629, 8.592, 6.03], [8.841, 5.018, 9.836], [6.535, 8.962, 6.025], [9.963, 1.967, 6.448], [4.356, 5.309, 8.289], [1.871, 4.29, 11.576], [9.2, 5.596, 5.35], [2.934, 3.053, 11.506], [3.067, 10.352, 10.137], [4.817, 8.338, 11.583], [9.782, 10.118, 9.258], [1.372, 5.433, 5.397], [4.016, 4.548, 5.278], [2.956, 5.472, 7.491], [5.168, 4.098, 7.565], [2.117, 0.875, 7.895], [0.995, 0.693, 14.594], [3.246, 7.139, 5.458], [9.157, 5.873, 8.523], [7.09, 1.454, 12.847], [4.24, 7.473, 22.722], [0.794, 3.853, 19.036], [0.743, 10.287, 22.677], [5.955, 10.288, 18.615], [4.254, 9.026, 19.108], [0.742, 3.667, 21.187], [4.243, 8.919, 21.2], [9.648, 1.938, 13.134], [5.994, 5.082, 20.705], [2.529, 4.977, 18.48], [10.121, 5.348, 16.282], [5.674, 9.147, 16.957], [4.242, 3.666, 21.189], [3.485, 0.082, 13.975], [8.122, 9.703, 11.886], [5.994, 10.332, 20.715], [0.741, 5.032, 22.662], [7.74, 10.286, 22.676], [7.744, 5.033, 22.662], [2.492, 5.081, 20.706], [5.463, 1.833, 15.583], [0.962, 6.226, 18.15], [2.273, 10.16, 18.432], [7.74, 2.229, 22.718], [9.275, 3.125, 17.291], [7.74, 7.473, 22.72], [6.592, 1.56, 18.001], [5.991, 6.328, 22.292], [7.298, 8.056, 16.212], [4.24, 2.227, 22.72], [0.742, 8.92, 21.202], [1.124, 6.79, 16.117], [7.523, 2.641, 16.592], [2.493, 2.552, 20.905], [9.492, 7.806, 20.91], [7.742, 8.92, 21.201], [9.491, 10.332, 20.72], [5.952, 5.192, 18.581], [5.991, 7.806, 20.909], [2.491, 10.333, 20.717], [9.491, 6.327, 22.292], [9.49, 1.085, 22.301], [2.492, 6.328, 22.292], [0.768, 8.951, 19.142], [9.638, 4.907, 18.272], [0.742, 2.229, 22.716], [9.463, 8.512, 18.359], [5.991, 1.081, 22.299], [7.609, 9.118, 19.13], [7.241, 8.167, 12.878], [8.322, 6.926, 11.696], [0.886, 0.708, 17.53], [2.754, 3.502, 17.064], [0.768, 6.304, 14.173], [0.033, 8.399, 16.457], [9.491, 2.554, 20.906], [4.246, 10.285, 22.674], [6.767, 9.19, 14.614], [4.243, 5.032, 22.662], [4.157, 6.29, 18.864], [3.105, 6.225, 16.462], [8.486, 9.57, 16.887], [4.199, 7.749, 17.478], [9.493, 5.081, 20.704], [5.99, 2.553, 20.906], [7.74, 3.668, 21.187], [2.492, 7.807, 20.91], [4.453, 3.772, 19.005], [4.455, 2.506, 17.247], [2.492, 1.083, 22.3], [8.584, 6.82, 17.9], [0.742, 7.473, 22.721], [5.535, 9.585, 12.334], [2.616, 8.838, 16.981], [1.736, 6.04, 12.617], [0.163, 3.107, 11.933], [5.464, 0.284, 14.226], [9.306, 5.401, 14.385], [10.192, 10.494, 15.939], [7.944, 6.989, 14.55], [3.994, 0.86, 18.219], [1.146, 3.082, 8.887], [0.727, 2.549, 17.591], [2.265, 2.024, 12.592], [4.851, 5.353, 15.837], [7.724, 4.327, 18.989], [7.941, 3.55, 14.582], [5.934, 4.015, 16.876]]}, "structure_after_r2SCAN": {"cell_angstrom": [10.5, 10.5, 28.0], "elements": "O Si Si O Si Si O O O O O O O O Si Si O Si O O Si O Si O O O O O O O O O Si Si Si Si O Si O O O O O O O O O Si Si Si O O Si O Si Si Si O O Si O Si O O O O O O O O Si O O O O Hf O Hf Hf O O Hf O O Hf O O O O O O O O O Hf O O O O Hf Hf O Hf Hf Hf O O Hf O Hf O O Hf Hf Hf O Hf O Hf Hf O Hf O O O O O O O O O O O O Hf O O Hf O O Hf Hf O O O O Li In In In In O O Li Li O Li O O O", "tags": "0011110101001001111010101000011110000011100111111000010001011110000010012121122121112112222211121212122112222122222112121111111221211112222112121111111111111111", "positions_angstrom": [[3.792, 8.636, 7.665], [7.759, 6.128, 5.932], [9.699, 1.188, 9.52], [6.225, 0.478, 10.257], [0.047, 8.716, 8.948], [2.162, 9.297, 11.037], [2.529, 9.743, 5.736], [4.406, 5.008, 9.874], [0.84, 8.974, 7.54], [9.637, 7.394, 8.88], [9.82, 1.981, 8.068], [0.315, 0.647, 6.048], [1.121, 8.48, 10.122], [5.934, 2.507, 5.642], [5.158, 8.145, 8.407], [8.156, 2.05, 13.833], [9.293, 4.578, 12.286], [3.207, 1.056, 9.106], [8.19, 1.138, 15.196], [5.305, 6.587, 8.024], [2.023, 0.483, 13.444], [7.894, 6.068, 7.543], [5.466, 4.065, 10.735], [7.062, 10.428, 5.596], [6.128, 2.998, 9.735], [6.581, 5.103, 5.484], [7.075, 1.338, 7.794], [5.059, 8.904, 5.359], [7.426, 7.683, 5.523], [5.137, 8.331, 9.97], [3.159, 8.171, 11.652], [5.843, 6.482, 16.757], [8.252, 5.328, 11.283], [0.003, 4.905, 6.071], [1.467, 10.311, 6.821], [2.9, 5.617, 5.865], [6.392, 8.9, 7.664], [5.436, 4.038, 5.95], [4.464, 3.394, 11.842], [5.544, 7.082, 12.286], [8.432, 1.494, 10.461], [0.161, 3.307, 5.918], [8.515, 2.015, 5.745], [6.734, 4.763, 11.416], [1.413, 10.07, 12.207], [0.428, 1.902, 10.261], [2.916, 2.442, 9.943], [7.422, 0.541, 11.385], [6.08, 1.544, 9.057], [7.073, 1.446, 6.176], [10.377, 5.223, 7.67], [4.625, 1.343, 8.374], [3.629, 8.592, 6.03], [8.83, 4.96, 9.786], [6.535, 8.962, 6.025], [9.963, 1.967, 6.448], [4.356, 5.309, 8.289], [1.841, 4.218, 11.579], [9.2, 5.596, 5.35], [2.922, 3.001, 11.52], [3.061, 10.319, 10.119], [4.777, 8.294, 11.566], [9.749, 10.101, 9.22], [1.372, 5.433, 5.397], [4.016, 4.548, 5.278], [2.956, 5.472, 7.491], [5.168, 4.098, 7.565], [2.117, 0.875, 7.895], [0.91, 0.68, 14.54], [3.246, 7.139, 5.458], [9.157, 5.873, 8.523], [7.003, 1.419, 12.756], [4.086, 7.277, 22.483], [0.673, 3.7, 18.809], [0.588, 10.091, 22.438], [5.797, 10.133, 18.386], [4.106, 8.853, 18.862], [0.588, 3.472, 20.948], [4.088, 8.723, 20.961], [9.533, 1.856, 13.085], [5.84, 4.886, 20.466], [2.395, 4.814, 18.264], [10.112, 5.227, 16.136], [5.508, 9.013, 16.691], [4.087, 3.471, 20.95], [3.403, -0.088, 13.946], [8.099, 9.667, 11.813], [5.84, 10.136, 20.476], [0.587, 4.837, 22.423], [7.585, 10.091, 22.437], [7.59, 4.838, 22.423], [2.338, 4.885, 20.467], [5.334, 1.752, 15.401], [0.873, 6.12, 17.989], [2.14, 9.973, 18.225], [7.585, 2.033, 22.479], [9.224, 3.0, 17.073], [7.585, 7.278, 22.482], [6.442, 1.419, 17.834], [5.837, 6.133, 22.053], [7.211, 7.929, 16.1], [4.086, 2.031, 22.481], [0.588, 8.725, 20.963], [1.068, 6.772, 15.992], [7.393, 2.592, 16.535], [2.338, 2.356, 20.666], [9.338, 7.61, 20.671], [7.588, 8.724, 20.962], [9.336, 10.137, 20.481], [5.796, 5.046, 18.367], [5.837, 7.61, 20.67], [2.337, 10.138, 20.479], [9.337, 6.132, 22.053], [9.336, 0.89, 22.062], [2.337, 6.133, 22.053], [0.642, 8.783, 18.919], [9.542, 4.756, 18.073], [0.588, 2.033, 22.478], [9.315, 8.4, 18.202], [5.837, 0.886, 22.06], [7.391, 8.88, 18.896], [7.237, 8.101, 12.79], [8.324, 6.872, 11.592], [0.782, 0.576, 17.38], [2.573, 3.31, 16.851], [0.68, 6.298, 14.059], [-0.167, 8.312, 16.279], [9.336, 2.358, 20.667], [4.092, 10.089, 22.435], [6.793, 9.119, 14.493], [4.088, 4.837, 22.423], [4.029, 6.141, 18.67], [3.02, 6.034, 16.261], [8.328, 9.511, 16.779], [4.078, 7.57, 17.259], [9.338, 4.885, 20.466], [5.836, 2.358, 20.667], [7.586, 3.472, 20.948], [2.338, 7.611, 20.671], [4.289, 3.61, 18.779], [4.282, 2.357, 17.046], [2.337, 0.888, 22.061], [8.475, 6.695, 17.68], [0.588, 7.277, 22.482], [5.495, 9.549, 12.282], [2.422, 8.583, 16.766], [1.62, 5.969, 12.536], [0.163, 3.005, 11.988], [5.401, 0.132, 14.195], [9.244, 5.32, 14.306], [10.027, 10.426, 15.819], [7.873, 6.893, 14.422], [3.857, 0.677, 17.983], [1.147, 3.009, 8.952], [0.7, 2.446, 17.298], [2.28, 1.958, 12.602], [4.756, 5.211, 15.603], [7.569, 4.111, 18.674], [7.817, 3.514, 14.485], [5.736, 3.898, 16.67]]}, "run_times": ["melt and quench of 2 cells with the learned potential PET-MAD, 64 runs (160 atoms): 4,083 to 8,524 s each on 4 vCPUs (AMD EPYC).", "r²SCAN relaxation, 127 runs (160 atoms): 105 to 904 s each on 16 vCPUs (AMD EPYC, Intel Xeon).", "HSE06 single point, 4 runs (160 atoms): 442 to 1,433 s each on 16 vCPUs (AMD EPYC, Intel Xeon)."]}